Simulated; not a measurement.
{"formula": "Cs2MnSiSe4", "space_group": "Fddd", "property": "band gap", "method": {"name": "HSE06, without phonons or spin–orbit coupling", "program": "dft", "known_error": "In our tests on eight chalcogenides of divalent manganese, HSE06 missed the measured gap by 0.3 eV on average, and was about 1 eV too narrow in the one oxide."}, "notes": ["Whether the gap is direct is judged in the zone of the magnetic cell, which is twice as large as the crystal's primitive cell and folds its bands.", "Excitations within a partly filled d shell can absorb light far below this gap.", "The remaining notes are on the crystal's structure and ground state.", "r²SCAN+rVV10 can choose the wrong magnetic order, or give one to a crystal that really has none."], "values": {"band_gap_eV": 3.19, "gap_type": "indirect", "least_direct_gap_eV": 3.27}, "structure": {"origin_choice": 2, "cell": {"a": 6.105, "b": 13.837, "c": 25.278}, "sites": [["Cs", "16g", 0.125, 0.125, 0.3025], ["Mn", "8a", 0.125, 0.125, 0.125], ["Si", "8b", 0.125, 0.125, 0.625], ["Se", "32h", 0.0957, 0.2808, 0.8232]], "relaxed_in": "r²SCAN+rVV10", "starting_structure": "a calculated one from the Alexandria database"}, "ground_state": {"method": "r²SCAN+rVV10", "program": "dft", "energy_above_hull_meV_per_atom": 14, "band_gap_eV": 2.37, "magnetic_order": "antiferromagnetic"}, "run_times": {"this_property": ["HSE06 single point with band energies (32 atoms, 6 k-points, bands at 8 k-points, spin-polarised): 3.1 min on 32 vCPUs (Intel Xeon)."]}}